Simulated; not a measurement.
{"formula": "BaLa2ZnO5", "space_group": "I4/mcm", "property": "relaxed structure and ground state", "method": {"name": "BLYP", "program": "dft", "in_general": "The crystal is relaxed with density functional theory in a plane-wave PAW code, using BLYP, a GGA functional, with spin. DFT starts from a learned potential's guess (PET-MAD or PET-OMat) where that lies near the starting structure, and from the starting structure too where the guess goes far. A few collinear magnetic orders are tried wherever a moment survives, and the relaxation keeps the starting symmetry unless such an order lowers it. All this is at 0 K, for perfectly ordered crystals, without zero-point energy, spin–orbit coupling, a Hubbard U or long-range dispersion forces."}, "values": {"volume_Å3_per_atom": 16.32, "density_g_per_cm3": 6.34, "formation_energy_eV_per_atom": -2.899, "band_gap_eV": 3.34, "least_direct_gap_eV": 3.51, "magnetic_order": "none"}, "structure": {"cell": {"a": 7.04, "c": 11.855}, "sites": [["Ba", "4a", 0, 0, 0.25], ["La", "8h", 0.1782, 0.6782, 0], ["Zn", "4b", 0, 0.5, 0.25], ["O", "4c", 0, 0, 0], ["O", "16l", 0.1448, 0.6448, 0.3669]], "relaxed_in": "BLYP", "starting_structure": "a measured one from the Crystallography Open Database", "before_relaxation": {"space_group": "I4/mcm", "cell": {"a": 6.91, "c": 11.598}, "sites": [["Ba", "4a", 0, 0, 0.25], ["La", "8h", 0.1737, 0.6737, 0], ["Zn", "4b", 0, 0.5, 0.25], ["O", "4c", 0, 0, 0], ["O", "16l", 0.1452, 0.6452, 0.3643]]}}, "measured": ["Measured at an unlisted temperature: a = 6.910 Å and c = 11.598 Å (Kaduk et al., Journal of Research of the National Institute of Standards and Technology, 1999; COD 6000290). The relaxed volume is 6.1% larger. In the measured cell, the relaxed fractional coordinates put every atom within 0.05 Å of its measured place."], "notes_on_the_results": {"notes": ["Relaxed BaLa₂ZnO₅: space group I4/mcm, 18 atoms in the primitive cell, 16.32 Å³ per atom, 6.34 g/cm³", "Neighbours: Ba has 10 O (2 at 2.96 and 8 at 3.04 Å). La has 8 O (2 at 2.37, 2 at 2.59 and 4 at 2.78 Å). Zn has 4 O at 2.00 Å [ZnO₄ tetrahedron, angles 92 to 119°]. O1 has 4 La at 2.59 Å and 2 Ba at 2.96 Å. O2 has 1 Zn at 2.00 Å, 3 La (1 at 2.37 and 2 at 2.78 Å) and 2 Ba at 3.04 Å. The shortest La–Zn distance is 3.45 Å, Ba–Zn 3.52 Å, La–La 3.55 Å and Ba–La 3.94 Å.", "Formation energy: −2.899 eV per atom, from bcc Ba (space group Im-3m), double hcp La (space group P6_3/mmc), hcp Zn (space group P6_3/mmc) and O₂ molecules.", "Magnetism: no moments survive from a start with parallel spins.", "Band gap (BLYP): 3.34 eV, indirect, from Γ to the zone-boundary point k = (0, 0, 1). The least direct gap is 3.51 eV, at the zone-boundary point k = (0, 0, 1). Here k is in the reciprocal axes of the conventional cell."]}, "run_times": {"this_calculation": ["BLYP single point, 2 runs (18 atoms): 12 s (32 k-points, spin-polarised) and 13 s (128 k-points) on 4 vCPUs (Intel Xeon).", "BLYP relaxation (18 atoms, 32 k-points, 6 steps): 11 s on 4 vCPUs (AMD EPYC).", "BLYP single point with band energies, 2 runs (18 atoms, 32 k-points): 6 s (bands at 12 k-points) and 14 s (bands at 42 k-points) on 4 vCPUs.", "Together these used 3.7 vCPU-minutes."]}}